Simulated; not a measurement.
{"formula": "AgScS2", "space_group": "P-3m1", "property": "lattice thermal conductivity", "of": {"temperature_K": 600}, "method": {"name": "the phonons' Boltzmann equation with three-phonon, four-phonon and isotope scattering, and wave-like tunnelling between branches, on forces from r²SCAN", "program": "The DFT code, phono3py 4.13 and FourPhonon 1.3, with our own scripts for the force constants", "known_error": "In our tests near 300 K, some in PBEsol, crystals that were too anharmonic for this method or had imaginary modes came out at 0.3 to 4 times the measured value."}, "notes": ["The crystal is taken as perfectly ordered, and any mixing of its elements on one kind of site, as in a solid solution, would usually lower the conductivity, and greatly if their masses differ widely.", "Wavevectors q are in the reciprocal axes of the conventional cell.", "The remaining notes are on the crystal's structure and ground state.", "r²SCAN puts Cu's and Ag's filled d levels too high, so such a compound's gap is typically 0.6 to 1.1 eV too narrow, and can close."], "caution": "Some of these results are doubtful; see the notes after them.", "values": {"conductivity_W_per_m_K": null}, "structure": {"cell": {"a": 3.718, "c": 6.434}, "sites": [["Ag", "1a", 0, 0, 0], ["Sc", "1b", 0, 0, 0.5], ["S", "2d", "1/3", "2/3", 0.2739]], "relaxed_in": "r²SCAN", "starting_structure": "a calculated one from the Open Quantum Materials Database"}, "ground_state": {"method": "r²SCAN", "program": "dft", "energy_above_hull_meV_per_atom": 0, "magnetic_order": "none"}, "notes_on_the_results": {"notes": ["The conductivity isn't settled, since at 600 K the calculated widths of its phonons are on average 25.2% of their frequencies, counting none as over 100%, and we trust this perturbation theory only up to 8%. Without four-phonon scattering, whose calculated rates are unsure once they are so high, the mean width would be 10.9%. The fitted force constants give no imaginary phonon.", "The solution itself came to 0.67 W/(m K), as a mean over directions. That and the figures below may be far off, and count as no values. In our tests, crystals that were too anharmonic mostly came out at 0.4 to 0.9 times their measured conductivities, but CuI at 4 times. The force constants were fitted to the forces in 108 randomly displaced supercells, with Born charges found by perturbation theory with r²SCAN.", "By direction, the solution came to 0.81 W/(m K) in the plane of a and b, and 0.39 along c.", "The heat capacity is 2.11 MJ/(m³ K). In displacements as large as classical thermal motion's, the cubic forces are 28% of the harmonic ones. The strongest bonds set that figure, which says little of a loosely held atom. Over all the modes, most of which carry little heat, the phonons' widths are on average 25.2% of their frequencies, and would be 10.9% without four-phonon scattering. Four-phonon collisions make 41% of the scattering of those that carry the heat.", "Half of the heat is carried by phonons below 161 cm⁻¹, and nine tenths below 307, in a spectrum that reaches 380. Half is carried by free paths of over 0.53 nm, in modes that hold 9.2% of the heat capacity. Half is carried by phonons that are faster than 2.6 km/s, and half by those that live longer than 0.20 ps. These medians follow whichever modes still carry the heat, so more scattering can raise them. Those figures are of the mean over directions. In the worst one, half of the heat is carried by modes that hold 1.9% of the heat capacity, and the carriers' velocities have a median component that way of 1.4 km/s, and their lifetimes a median of 0.22 ps. In the best, those are 5.4%, 2.1 km/s and 0.20 ps.", "By frequency, in steps of 50 cm⁻¹ from zero, the shares of the heat are 10, 10, 23, 21, 9, 16 and 10%, with 1% above 350. By branch, counted from the lowest at each wavevector, the first 6 carry 2, 5, 6, 13, 22 and 16%, and the other 6 together 36%.", "These are the 8 modes with the largest shares of the heat on this mesh of 3,971 wavevectors, each with its number of equivalent wavevectors, its frequency, speed and lifetime, and their joint share: branch 3 at q = (0, 0, 1/11), ×2, 25 cm⁻¹, 5.1 km/s, 3.1 ps, 1.1%; branch 10 at q = (1/19, 0, 1/11), ×6, 274 cm⁻¹, 12 km/s, 0.24 ps, 0.9%; branch 10 at q = (0, 1/19, 1/11), ×6, 272 cm⁻¹, 12 km/s, 0.24 ps, 0.8%; branch 3 at q = (1/19, 0, 0), ×6, 26 cm⁻¹, 3.4 km/s, 1.3 ps, 0.6%; branch 2 at q = (1/19, 0, 0), ×6, 14 cm⁻¹, 2.1 km/s, 2.6 ps, 0.5%; branch 10 at q = (1/19, 1/19, 2/11), ×12, 269 cm⁻¹, 6.2 km/s, 0.25 ps, 0.5%; branch 3 at q = (0, 1/19, 1/11), ×6, 31 cm⁻¹, 3.8 km/s, 0.90 ps, 0.5%; branch 2 at q = (1/19, 0, 1/11), ×6, 19 cm⁻¹, 2.4 km/s, 1.8 ps, 0.3%. The modes nearest Γ also stand for the longer waves that the mesh misses, so their shares, and those of the lowest frequencies, depend on the mesh. The four-phonon rates are sampled at random, so the lifetime and share of a mode that is scattered mostly that way can be far off.", "It would be 62% higher without four-phonon scattering, the same with one isotope of each element, and 1% lower by relaxation times, which treat every collision as resisting the flow. Tunnelling between modes gives 46% of it, or 0.31 W/(m K), which is left out of the shares of the heat above. In grains of 100 nm, whose walls scatter every phonon, it is 0.67 W/(m K), or 100% as much. That includes 0.31 W/(m K) of tunnelling, which was calculated again with the walls' scattering added to the modes' widths. Of the heat in those grains, tunnelling aside, half is carried below 162 cm⁻¹ and nine tenths below 307, and the lowest three branches carry 13%. With tunnelling, the conductivity within such a grain is 0.81 W/(m K) along a, 0.81 along b and 0.39 along c. Tunnelling isn't calculated again for the mean values without four-phonon scattering and with one isotope of each element, but is held at 0.31 W/(m K).", "By the fitted force constants, the lowest optical mode at Γ is 41 cm⁻¹, moving the atoms mostly perpendicular to c, with 50% of its kinetic energy on Ag, 26% on S and 24% on Sc; and the lowest mode of the waves that double the cell, at A, is 28 cm⁻¹, moving the atoms mostly perpendicular to c, with 100% of its kinetic energy on Ag. Under 40 cm⁻¹ the fit can be off by tens of cm⁻¹, and can hide a weak instability. A mode can be low because its atoms are heavy, so these shares needn't show which atom is held most loosely.", "At 600 K its phonons are strongly damped. Heat then also shifts their frequencies, which is left out, and can change the value by a third or more.", "A separate calculation of its harmonic spectrum, by frozen waves, found no imaginary mode at its own wavevectors."]}, "run_times": {"this_property": ["Drawing of randomly displaced supercells: 1 s on 4 vCPUs (Intel Xeon).", "r²SCAN single point, 98 runs: from 9 s (16 atoms, 20 k-points) to 34 s (32 atoms, 12 k-points) on 4 vCPUs (AMD EPYC), summing to 33 min.", "r²SCAN single point, 14 runs: from 11 s (28 atoms, 20 k-points) to 22 s (32 atoms, 36 k-points) on 16 vCPUs (AMD EPYC), summing to 3.7 min.", "r²SCAN DFPT permittivity and Born charges with their ground state (4 atoms, 243 k-points, further k-points of its own for the field's response): 34 s on 4 vCPUs (AMD EPYC).", "phono3py and FourPhonon, phonon Boltzmann transport with three-phonon scattering and randomly sampled four-phonon processes, after a fit of force constants to given forces (4 atoms, 3,971 three-phonon q-points): 4.4 min on 16 vCPUs (Intel Xeon).", "Together these used 4.4 vCPU-hours."]}}